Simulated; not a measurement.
{"material": "amorphous SiO₂/largely crystalline HfO₂ with an oxide layer of 50% Cs and 50% Te", "family": "dipole layers between amorphous silica and largely crystalline hafnia", "design": {"dopant": "Te", "codopant": "Cs", "share": 50}, "added_cations_1e14_per_cm2": {"Cs": 3.63, "Te": 3.63}, "method": "Learned potentials made this structure. NEP89 quenched the two films, and PET-MAD relaxed them, and then, with every mass set to 25 u, melted the middle of the stack at 5000 K, held it at 3200 K for 4.5 ps, cooled it to 1400 K in 9 ps and then to 100 K, and relaxed it. r²SCAN at 500 eV (PAW, Γ point, dipole correction) then relaxed it for up to 12 steps, towards 0.12 eV/Å. Atoms tagged 0 stayed where the potentials put them, and those tagged 2 moved as one body. The undoped stacks' and crystalline oxides' values were calculated beforehand in the DFT code, with the same PAW files. A threshold shift is the vacuum step of a blank, which is the same stack with a layer of HfO₂, less this stack's.", "check_against_measurements": "This method missed its check: for six elements, differences between mean shifts were 0.32 V off, where 0.25 was allowed and predicting no change gives 0.44. That supports a large change's direction, and not its size. The other quantities are unchecked. No measured shift was compared for Cs. No measured shift was compared for Te.", "limits": "There is no silicon channel, gate metal or fixed charge, and the layer was put at the interface by hand. The potentials have no explicit long-range electrostatics. PET-MAD's energies favour large dipoles more than r²SCAN's do, so it probably exaggerates differences between layers. The slab's free faces can set its gap. The melt's height is fixed by an assumed volume for each oxide, which the added thickness mostly repeats.", "note": "This is one small glass. Its step scatters from glass to glass by 0.6 to 1.2 V, depending on the layer, so only the mean of many is a prediction. A state's shares are as the DFT code divides it among the atoms, and another division would give other shares.", "zero_of_the_shifts": "The blank only adds HfO₂ to HfO₂, which should shift nothing, yet its vacuum step lies 0.26 ± 0.05 V from that of the stack with no layer, for an unknown cause. So the zero of these shifts is unsure by about that much, and those from the blank were mostly more negative than the measured ones.", "threshold_shift_of_all_cells_V": {"mean": -1.445, "standard_error": 0.093, "cells": 127, "mean_from_the_stack_with_no_layer": -1.183}, "r2SCAN": {"vacuum_step_hafnia_less_silica_eV": 0.173, "slab_gap_eV": 2.535, "highest_filled_state_shares": {"Si": 0.0, "O": 0.77, "Hf": 0.02, "Te": 0.19, "Cs": 0.02}, "lowest_empty_state_shares": {"Si": 0.01, "O": 0.47, "Hf": 0.01, "Te": 0.5, "Cs": 0.02}, "threshold_shift_V": -2.014, "largest_force_left_eV_per_angstrom": 1.112, "dopants": {"Cs": {"effective_coordination_number": 6.36, "oxygen_bond_angstrom": 3.138, "share_of_its_oxygens_on_Si": 0.45, "share_of_its_oxygens_on_Hf": 0.45}, "Te": {"effective_coordination_number": 3.3, "oxygen_bond_angstrom": 1.938, "share_of_its_oxygens_on_Si": 0.18, "share_of_its_oxygens_on_Hf": 0.55}}, "Si_O_Si_bridges": 46, "oxygens_on_one_Si": 4, "O_O_bonds": 0}, "structure_from_the_learned_potentials": {"cell_angstrom": [10.5, 10.5, 30.0], "elements": "Si O O O O Si Si O O O Si O Si O O Si Si O Si Si O O O O O O O Si O O Si O O O O O O O Si O Si Si O O Si O Si O O O O Si O O O O Si O O O Si O O Si O O Si O O Si Si Si O O O O Hf O O Hf Hf O O O O O Hf O O O O O Hf O O O Hf O O O O O O Hf O O Hf Hf Hf O O O O O Hf O O Hf Hf Hf O O Hf O O Hf O O O O Hf Hf O O Hf O Hf O Hf Hf O Hf Hf O O O Te Te Cs O O Cs O O O O Te O Cs Cs Te O", "tags": "111110100100100011010101010011010011110010011010100100100001111001011011112111211211121112121122212211112122121221111112222221212122112222122222111111111111111111", "positions_angstrom": [[9.647, 3.049, 12.413], [6.419, 8.366, 12.564], [1.901, 8.349, 10.854], [8.824, 7.812, 12.793], [8.3, 4.041, 12.538], [1.683, 9.349, 5.799], [9.164, 6.922, 9.466], [3.358, 4.165, 8.395], [4.925, 0.256, 5.556], [8.722, 8.317, 10.208], [9.61, 0.079, 5.983], [5.833, 0.377, 8.023], [3.137, 1.867, 11.35], [0.012, 7.313, 8.675], [5.95, 8.423, 5.227], [5.747, 9.278, 8.293], [8.073, 2.562, 9.864], [0.24, 4.311, 12.287], [7.364, 8.308, 6.071], [6.796, 0.716, 11.797], [2.105, 6.207, 7.642], [3.656, 5.122, 14.641], [8.967, 1.576, 5.805], [9.938, 2.116, 13.61], [4.511, 8.769, 7.348], [5.608, 8.746, 9.823], [7.072, 8.589, 7.654], [4.584, 9.181, 5.754], [9.398, 2.455, 10.836], [2.353, 0.483, 11.736], [1.116, 0.447, 8.104], [4.219, 2.028, 12.604], [8.209, 4.13, 6.495], [3.106, 8.949, 5.076], [6.936, 6.056, 11.857], [2.287, 5.969, 12.061], [8.058, 10.253, 11.899], [5.376, 10.424, 11.715], [8.014, 2.541, 6.727], [8.266, 6.064, 8.396], [7.321, 7.117, 13.083], [0.682, 6.831, 7.27], [0.907, 7.991, 6.192], [10.499, 9.627, 11.867], [5.385, 8.825, 11.428], [1.533, 2.036, 8.089], [9.03, 8.984, 11.673], [8.243, 2.182, 8.299], [1.41, 4.997, 9.874], [2.145, 10.183, 7.111], [6.48, 2.259, 6.319], [1.364, 9.866, 11.057], [10.131, 0.107, 7.541], [10.202, 5.732, 6.614], [1.964, 5.426, 19.3], [7.892, 6.78, 5.902], [8.597, 5.654, 6.846], [3.987, 2.076, 7.129], [8.492, 9.428, 5.664], [9.277, 5.852, 10.694], [1.546, 4.624, 11.441], [3.577, 6.486, 9.858], [6.906, 1.604, 10.471], [5.31, 1.259, 6.76], [0.48, 10.253, 5.105], [3.564, 1.894, 9.777], [3.064, 2.584, 8.327], [1.103, 10.431, 9.597], [4.105, 7.989, 11.941], [2.675, 5.5, 8.962], [2.949, 7.187, 11.19], [7.998, 5.015, 11.257], [10.339, 4.48, 17.272], [0.42, 9.579, 17.413], [1.955, 9.264, 23.11], [8.865, 0.263, 19.257], [7.19, 9.39, 19.726], [1.97, 0.167, 19.392], [8.953, 9.264, 23.109], [3.737, 9.406, 19.527], [1.955, 6.801, 20.762], [3.705, 8.938, 24.923], [3.705, 5.386, 21.224], [1.926, 2.93, 19.16], [0.142, 0.163, 21.234], [1.95, 1.291, 22.909], [0.3, 4.097, 19.53], [0.129, 5.386, 21.177], [3.705, 7.913, 20.965], [5.454, 4.012, 23.109], [7.415, 4.401, 17.368], [8.955, 4.016, 23.112], [5.436, 6.789, 20.764], [8.946, 3.078, 19.299], [3.704, 1.245, 24.863], [0.203, 6.497, 24.874], [3.706, 10.376, 23.392], [8.917, 5.633, 19.156], [7.204, 6.496, 24.868], [1.955, 4.015, 23.108], [0.196, 7.943, 21.02], [7.203, 0.141, 21.296], [3.754, 0.154, 21.246], [5.428, 1.537, 20.769], [0.207, 3.686, 24.922], [5.514, 0.171, 19.28], [5.454, 7.791, 24.499], [0.203, 10.378, 23.394], [7.098, 4.078, 19.591], [7.203, 3.686, 24.924], [0.234, 2.68, 21.018], [0.203, 8.939, 24.922], [8.952, 1.292, 22.912], [7.175, 2.643, 21.053], [3.697, 4.138, 19.483], [5.496, 3.08, 15.067], [3.698, 2.686, 20.959], [8.963, 1.592, 20.783], [8.962, 6.89, 20.831], [8.953, 7.792, 24.5], [8.955, 6.543, 22.915], [3.705, 6.495, 24.871], [5.453, 2.54, 24.498], [5.452, 1.291, 22.913], [0.204, 1.245, 24.865], [1.967, 1.555, 20.782], [7.202, 8.937, 24.923], [8.886, 8.264, 19.25], [5.452, 6.539, 22.915], [7.203, 7.93, 21.153], [8.954, 2.54, 24.498], [1.953, 7.793, 24.503], [3.71, 4.086, 17.281], [7.251, 5.381, 21.198], [0.204, 5.13, 23.4], [5.455, 9.262, 23.107], [3.705, 5.129, 23.398], [7.205, 1.244, 24.87], [0.184, 9.447, 19.53], [7.204, 5.128, 23.397], [1.953, 6.543, 22.918], [1.954, 2.54, 24.495], [7.205, 10.378, 23.396], [3.704, 3.686, 24.923], [7.123, 6.616, 14.546], [7.441, 4.06, 10.069], [5.614, 3.219, 13.19], [8.842, 5.604, 17.234], [5.168, 9.388, 15.143], [1.906, 8.186, 19.226], [5.428, 5.424, 19.286], [0.513, 6.522, 14.324], [3.48, 9.402, 17.45], [5.472, 2.93, 19.206], [2.371, 3.262, 11.572], [5.552, 8.199, 19.237], [1.904, 8.549, 16.786], [2.072, 9.288, 15.092], [8.643, 1.614, 16.469], [1.875, 1.921, 15.559], [4.825, 4.892, 16.038], [6.757, 1.668, 13.15]]}, "structure_after_r2SCAN": {"cell_angstrom": [10.5, 10.5, 30.0], "elements": "Si O O O O Si Si O O O Si O Si O O Si Si O Si Si O O O O O O O Si O O Si O O O O O O O Si O Si Si O O Si O Si O O O O Si O O O O Si O O O Si O O Si O O Si O O Si Si Si O O O O Hf O O Hf Hf O O O O O Hf O O O O O Hf O O O Hf O O O O O O Hf O O Hf Hf Hf O O O O O Hf O O Hf Hf Hf O O Hf O O Hf O O O O Hf Hf O O Hf O Hf O Hf Hf O Hf Hf O O O Te Te Cs O O Cs O O O O Te O Cs Cs Te O", "tags": "111110100100100011010101010011010011110010011010100100100001111001011011112111211211121112121122212211112122121221111112222221212122112222122222111111111111111111", "positions_angstrom": [[9.668, 2.971, 12.327], [6.369, 8.296, 12.664], [1.913, 8.42, 10.866], [8.816, 7.816, 12.795], [8.394, 4.031, 12.507], [1.683, 9.349, 5.799], [9.166, 6.918, 9.472], [3.358, 4.165, 8.395], [4.925, 0.256, 5.556], [8.699, 8.299, 10.216], [9.61, 0.079, 5.983], [5.833, 0.377, 8.023], [3.14, 1.886, 11.325], [0.012, 7.313, 8.675], [5.95, 8.423, 5.227], [5.747, 9.278, 8.293], [8.033, 2.528, 9.862], [0.326, 4.153, 12.184], [7.364, 8.308, 6.071], [6.747, 0.748, 11.85], [2.105, 6.207, 7.642], [3.931, 4.587, 13.802], [8.967, 1.576, 5.805], [9.975, 2.013, 13.493], [4.511, 8.769, 7.348], [5.638, 8.725, 9.824], [7.072, 8.589, 7.654], [4.584, 9.181, 5.754], [9.387, 2.39, 10.772], [2.249, 0.579, 11.724], [1.116, 0.447, 8.104], [4.172, 1.939, 12.615], [8.209, 4.13, 6.495], [3.106, 8.949, 5.076], [6.981, 6.048, 11.806], [2.199, 6.03, 12.03], [7.985, 10.232, 11.914], [5.366, 10.371, 11.723], [8.014, 2.541, 6.727], [8.266, 6.064, 8.396], [7.358, 7.071, 13.05], [0.682, 6.831, 7.27], [0.907, 7.991, 6.192], [10.442, 9.666, 11.83], [5.419, 8.784, 11.443], [1.533, 2.036, 8.089], [8.992, 9.002, 11.678], [8.243, 2.182, 8.299], [1.384, 5.009, 9.831], [2.145, 10.183, 7.111], [6.48, 2.259, 6.319], [1.319, 9.91, 11.066], [10.131, 0.107, 7.541], [10.202, 5.732, 6.614], [1.307, 5.897, 18.687], [7.892, 6.78, 5.902], [8.597, 5.654, 6.846], [3.987, 2.076, 7.129], [8.492, 9.428, 5.664], [9.316, 5.831, 10.677], [1.594, 4.635, 11.389], [3.548, 6.503, 9.86], [6.865, 1.584, 10.474], [5.31, 1.259, 6.76], [0.48, 10.253, 5.105], [3.558, 1.838, 9.744], [3.064, 2.584, 8.327], [1.087, 10.419, 9.58], [4.117, 7.965, 11.921], [2.675, 5.5, 8.962], [2.915, 7.224, 11.185], [8.041, 4.981, 11.239], [9.514, 5.11, 16.668], [-0.176, 9.883, 16.816], [1.288, 9.736, 22.542], [8.234, 0.693, 18.698], [6.533, 9.849, 19.164], [1.299, 0.649, 18.782], [8.286, 9.736, 22.54], [3.09, 9.854, 19.003], [1.299, 7.242, 20.2], [3.038, 9.409, 24.354], [3.032, 5.846, 20.637], [1.254, 3.406, 18.537], [-0.502, 0.638, 20.649], [1.284, 1.763, 22.34], [-0.386, 4.576, 18.959], [-0.518, 5.86, 20.591], [3.054, 8.375, 20.427], [4.787, 4.484, 22.54], [6.664, 4.982, 16.869], [8.288, 4.487, 22.543], [4.779, 7.25, 20.206], [8.28, 3.516, 18.718], [3.037, 1.716, 24.294], [-0.464, 6.969, 24.305], [3.039, 10.848, 22.824], [8.182, 6.05, 18.662], [6.538, 6.967, 24.3], [1.288, 4.487, 22.538], [-0.472, 8.414, 20.437], [6.544, 0.617, 20.711], [3.078, 0.633, 20.664], [4.772, 2.003, 20.204], [-0.46, 4.158, 24.353], [4.851, 0.633, 18.71], [4.787, 8.263, 23.93], [-0.464, 10.85, 22.824], [6.457, 4.545, 19.091], [6.536, 4.158, 24.355], [-0.424, 3.165, 20.429], [-0.464, 9.411, 24.353], [8.285, 1.764, 22.343], [6.529, 3.111, 20.518], [3.046, 4.599, 18.918], [5.749, 3.334, 15.014], [3.023, 3.16, 20.371], [8.311, 2.046, 20.216], [8.293, 7.36, 20.28], [8.286, 8.264, 23.931], [8.288, 7.015, 22.346], [3.039, 6.967, 24.302], [4.787, 3.012, 23.93], [4.785, 1.762, 22.344], [-0.463, 1.717, 24.296], [1.296, 2.024, 20.2], [6.535, 9.409, 24.354], [8.216, 8.691, 18.656], [4.785, 7.01, 22.346], [6.542, 8.412, 20.588], [8.287, 3.012, 23.929], [1.286, 8.264, 23.934], [3.368, 4.431, 16.617], [6.556, 5.864, 20.661], [-0.462, 5.602, 22.831], [4.788, 9.734, 22.538], [3.038, 5.601, 22.829], [6.538, 1.716, 24.301], [-0.472, 9.892, 18.961], [6.538, 5.599, 22.828], [1.286, 7.015, 22.349], [1.287, 3.012, 23.926], [6.538, 10.85, 22.827], [3.037, 4.158, 24.354], [7.261, 6.378, 14.466], [7.451, 4.044, 10.059], [5.408, 3.353, 13.086], [8.062, 6.277, 16.732], [4.641, 9.919, 14.802], [1.278, 8.647, 18.698], [4.766, 5.89, 18.716], [0.395, 6.179, 14.308], [2.825, 9.805, 16.918], [4.832, 3.393, 18.666], [2.605, 3.404, 11.444], [4.893, 8.654, 18.673], [1.32, 8.806, 16.325], [1.594, 9.279, 14.56], [8.236, 1.991, 15.955], [1.532, 2.019, 15.713], [4.734, 5.051, 15.559], [6.647, 1.703, 13.152]]}, "run_times": ["melt and quench of 2 cells with the learned potential PET-MAD, 64 runs (162 atoms): 2,031 to 5,428 s each on 4 vCPUs (AMD EPYC, Intel Xeon).", "r²SCAN relaxation, 127 runs (162 atoms): 138 to 1,164 s each on 16 vCPUs (AMD EPYC, Intel Xeon).", "HSE06 single point, 4 runs (162 atoms): 661 to 1,314 s each on 16 vCPUs (AMD EPYC, Intel Xeon)."]}